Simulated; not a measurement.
{"title": "Infrared bands before and after a step. SnH₄(g) → SnH₃* + H*, at the two atoms of one dimer (bare Ge and bare Ge) on otherwise H-covered Si(001)-2×1", "sort": "dissociative adsorption", "process": "epitaxy on Si from the vapour, or its doping, pretreatment or contamination", "equation": "SnH₄(g) → SnH₃* + H*", "surface": "H-covered Si(001)-2×1: rows of dimers, eight to a cell. Each dangling bond bears H, except at the reacting site. The site is the two atoms of one dimer (Ge and Ge), which are bare. What it costs to uncover a site isn't counted. In the equation, * marks a group on the surface.", "molecules": ["stannane"], "series": [{"series": "dissociative adsorption, as the reaction changes (crystal: Si; face: (001)-2×1; cover of the other sites: H; at the two atoms of one dimer (bare Ge and bare Ge))", "what_changes": "the reaction", "here": "SnH₄(g) → SnH₃* + H*"}, {"series": "dissociative adsorption, as the site's atoms change (reaction: SnH₄(g) → SnH₃* + H*; crystal: Si; face: (001)-2×1; cover of the other sites: H; site: the two atoms of one dimer)", "what_changes": "the site's atoms", "here": "at the two atoms of one dimer (bare Ge and bare Ge)"}, {"series": "dissociative adsorption, as the cover of the other sites changes (reaction: SnH₄(g) → SnH₃* + H*; crystal: Si; face: (001)-2×1; at the two atoms of one dimer (bare Ge and bare Ge))", "what_changes": "the cover of the other sites", "here": "H"}], "method": {"structures": "The slab has 7 atomic layers, and was built at the bulk's r²SCAN+rVV10 lattice constants. Its lowest two layers are held, as is the underside's ending of H. The top's reconstruction and cover were chosen, and weren't tested against others. A learned potential (or in a few steps a rule) proposed the step's product, and r²SCAN+rVV10 in our DFT code relaxed it and the surface before the step. Lower forms may exist. The periodic cell is 15.37 by 15.37 Å at 90°, with about 10 Å of vacuum along z. For this record each method relaxed all but the 64 held atoms again, in that same cell, by our quasi-Newton optimiser on VASP's forces, to 0.015 eV/Å unless a doubt says otherwise.", "dft": "Plane-wave PAW DFT in VASP 6.6.1, with a cutoff of 520 eV, the single k-point (0.25, 0.25), Gaussian smearing of 0.02 eV, a dipole correction, and no spin unless a note says so. A value is r²SCAN+rVV10's unless it names another method.", "vibrations": "Each method's force constants are from central differences of its forces, at ±0.03 Å, or ±0.015 Å for an H on C, N, O, F or another H. Only the atoms whose positions are listed move: the added and the reacting groups, some other groups whose bond to H the step stretches, shortens or turns, and some of the atoms that hold them. The others are held in place, and atoms that a translation of the slab relates share their constants.", "bands": "A band gathers nearby modes with one assignment, and gives their summed intensity and their mean wavenumber, weighted by the intensities of r²SCAN+rVV10's modes. Another method's modes, and those with every moving H replaced by D, are matched by overlap, and left out where that is poor. Modes under 300 cm⁻¹ aren't given, nor the slab's own, nor most that are dark because like groups move out of phase. A band's coupling is the kinetic energy that the held neighbours would have as free masses, as a share of its own. It's stated from 4%, where the band is less sure, and the band is left out from 8%, or from 30% for a ligand's own motion. Some that are given still lie among the slab's own phonons, and would mix with them.", "assignments": "Our code makes the assignments, by each bond's share of the potential energy and the bends' kinetic energies. Shares are rough for bends, and for bonds in a ring or a bridge, so a name with a share under half is unsure too. “On” lists a group's bonded neighbours, and a dash says nothing of a bond's order. Symmetric and antisymmetric compare a bridge's bonds to like atoms, and otherwise the like bonds of the atom that is named first. A force constant is the Cartesian one between the bond's two atoms, along the bond, and not a valence one.", "intensities": "An intensity is the usual double-harmonic one, per mole of cells, for only the named directions of the field. The normal one is from the slope of the whole cell's dipole, so it includes the slab's screening, and is that for a field in the vacuum. That slope is found from the forces in fields of ±0.1 V/Å. The in-plane one sums both directions, from PBEsol's Born charges by perturbation theory, with no dipole correction. These are rough on so few k-points, and what their sum misses zero by is taken off the slab's own heavy atoms. ", "anharmonicity": "“With anharmonicity” is an estimate for stretches of H, which takes each bond as a Morse oscillator whose exponent is from DFT's forces at ±0.06 Å, with one exponent for all of a carbon's H. It's rough for hydrogen-bonded groups."}, "known_errors": ["Against 31 measured bands of groups on semiconductors, r²SCAN+rVV10's wavenumbers (with anharmonicity for stretches of H, and otherwise harmonic) are a median 0.6% off, or 12 cm⁻¹, with 12 too high. 30 are within 6%, and the worst is 7% off. Of 23 differences of 20 cm⁻¹ or more between like bands, 23 have the right sign, and their median error is 30%. That passed our marks, which were a median of 2.5%, nine in ten within 6%, four signs in five, and differences to 50%.", "Intensities weren't checked on surfaces. In 21 measured bands of 8 small gases, r²SCAN+rVV10's are a median 18% off, and lie between 0.7 and 1.6 times the measured ones, which are themselves unsure by 10 to 20%.", "On 10 structures, letting one more shell of atoms move moved the bands above 1200 cm⁻¹ by a median of under 0.1% (at most 0.9%), and moved or split the lower ones by a median 0.7% (at most 7.4%). The former's intensities of over 10 km/mol changed by a median of under 1% (at most 87%).", "On 10 structures, a cutoff of 800 eV with finer grids (or on a metal a finer k-mesh and semicore shells) moved the bands above 1200 cm⁻¹ by a median 0.4% (at most 0.9%), and moved or split the lower ones by a median 0.2% (at most 2.1%). The former's intensities of over 10 km/mol changed by a median 3% (at most 25%).", "Wavenumbers are unscaled, and are for this one structure at rest, with its periodic images moving in phase. Overtones, Fermi resonances, line widths, temperature, other conformers and sites, and coupling to groups that are held are all left out."], "after_the_step": {"moving_atoms": "SnGe₂H₄", "modes_given": "11 of 21", "bands": [{"assignment": "Ge–H stretch of GeH on Ge and two Si", "at": "Ge11", "modes": 1, "harmonic_per_cm": {"r²SCAN+rVV10": 2068, "rev-vdW-DF2": 1975, "PBEsol": 2009}, "with_anharmonicity_per_cm": 1987, "harmonic_with_D_per_cm": 1472, "normal_intensity_km_per_mol": {"r²SCAN+rVV10": 22, "rev-vdW-DF2": 21, "PBEsol": 17}, "in_plane_intensity_km_per_mol": {"PBEsol": 35}, "bond_Å": {"r²SCAN+rVV10": 1.539, "rev-vdW-DF2": 1.554, "PBEsol": 1.547}, "force_constant_eV_per_Å2": 15.1}, {"assignment": "antisymmetric Sn–H stretch of SnH₃ on Ge", "at": "Sn159", "modes": 2, "harmonic_per_cm": {"r²SCAN+rVV10": 1910, "rev-vdW-DF2": 1838, "PBEsol": 1870}, "with_anharmonicity_per_cm": 1846, "harmonic_with_D_per_cm": 1358, "normal_intensity_km_per_mol": {"r²SCAN+rVV10": 28, "rev-vdW-DF2": 33, "PBEsol": 24}, "in_plane_intensity_km_per_mol": {"PBEsol": 350}, "bond_Å": {"r²SCAN+rVV10": 1.712, "rev-vdW-DF2": 1.725, "PBEsol": 1.716}, "force_constant_eV_per_Å2": 12.6}, {"assignment": "symmetric Sn–H stretch of SnH₃ on Ge", "at": "Sn159", "modes": 1, "harmonic_per_cm": {"r²SCAN+rVV10": 1897, "rev-vdW-DF2": 1818, "PBEsol": 1852}, "with_anharmonicity_per_cm": 1833, "harmonic_with_D_per_cm": 1344, "normal_intensity_km_per_mol": {"r²SCAN+rVV10": 48, "rev-vdW-DF2": 40, "PBEsol": 39}, "in_plane_intensity_km_per_mol": {"PBEsol": 95}, "bond_Å": {"r²SCAN+rVV10": 1.712, "rev-vdW-DF2": 1.726, "PBEsol": 1.716}, "force_constant_eV_per_Å2": 12.6}, {"assignment": "antisymmetric deformation of SnH₃ on Ge", "at": "Sn159", "modes": 2, "harmonic_per_cm": {"r²SCAN+rVV10": 716, "rev-vdW-DF2": 685, "PBEsol": 685}, "range_per_cm": [714, 718], "harmonic_with_D_per_cm": 508, "normal_intensity_km_per_mol": {"r²SCAN+rVV10": 6.2, "rev-vdW-DF2": 6.6, "PBEsol": 6.1}, "in_plane_intensity_km_per_mol": {"PBEsol": 120}}, {"assignment": "umbrella of SnH₃ on Ge", "at": "Sn159", "modes": 1, "harmonic_per_cm": {"r²SCAN+rVV10": 650, "rev-vdW-DF2": 620, "PBEsol": 616}, "harmonic_with_D_per_cm": 464, "normal_intensity_km_per_mol": {"r²SCAN+rVV10": 150, "rev-vdW-DF2": 140, "PBEsol": 130}, "in_plane_intensity_km_per_mol": {"PBEsol": 180}}, {"assignment": "bend of GeH on Ge and two Si", "at": "Ge11", "modes": 2, "harmonic_per_cm": {"r²SCAN+rVV10": 566, "rev-vdW-DF2": 539, "PBEsol": 541}, "range_per_cm": [557, 571], "harmonic_with_D_per_cm": 404, "normal_intensity_km_per_mol": {"r²SCAN+rVV10": 0.7, "rev-vdW-DF2": 0.8, "PBEsol": 0.6}, "in_plane_intensity_km_per_mol": {"PBEsol": 650}}, {"assignment": "rock of SnH₃ on Ge", "at": "Sn159", "modes": 2, "harmonic_per_cm": {"r²SCAN+rVV10": 378, "rev-vdW-DF2": 358, "PBEsol": 361}, "range_per_cm": [378, 385], "harmonic_with_D_per_cm": 278, "normal_intensity_km_per_mol": {"r²SCAN+rVV10": 2.1, "rev-vdW-DF2": 2.3, "PBEsol": 1.7}, "in_plane_intensity_km_per_mol": {"PBEsol": 4.3}}], "agreement": "rev-vdW-DF2's wavenumbers lie a mean 4.5% below r²SCAN+rVV10's, and it agrees on the order of 6 of 6 pairs of bands 20 to 200 cm⁻¹ apart. PBEsol's wavenumbers lie a mean 3.7% below r²SCAN+rVV10's, and it agrees on the order of 6 of 6 pairs of bands 20 to 200 cm⁻¹ apart.", "positions_Å": "Ge11 8.38 7.69 13.78; Ge12 10.88 7.69 13.78; Sn159 11.98 7.72 16.15; H160 7.83 7.69 15.21; H161 10.79 7.82 17.38; H162 12.90 6.29 16.38; H163 13.02 9.07 16.28"}, "difference_spectrum": {"about": "r²SCAN+rVV10's harmonic spectrum of the moving groups alone, after the step less before, for a field along the normal, with Gaussian lines 20 cm⁻¹ wide at half height. These are its largest peaks above 950 cm⁻¹ that come from the bands given, each as the km/mol of one line of the same height. A band that only shifts makes a loss beside a gain, though one of the two can be too low or too weak to be listed. Gases aren't included. Nor are any groups that were held, whose intensities can change by as much or more, as an adsorbate screens or turns them.", "peaks": [{"per_cm": 2068, "gain": 22, "mostly": "Ge–H stretch of GeH on Ge and two Si"}, {"per_cm": 1900, "gain": 56, "mostly": "symmetric Sn–H stretch of SnH₃ on Ge"}]}, "notes": ["No bands were calculated before the step, where the reacting site has only bare atoms."], "run_times": ["r²SCAN+rVV10 relaxation in VASP, after a rough warm-up in PBEsol (163 atoms): 959 s on 32 vCPUs (AMD EPYC).", "r²SCAN+rVV10 force constants and dipole derivatives by finite differences in VASP, after a rough warm-up in PBEsol, 2 runs (163 atoms): 6,799 to 13,764 s each on 32 vCPUs (AMD EPYC).", "r²SCAN+rVV10 forces in two fields along the normal in VASP, after a rough warm-up in PBEsol (163 atoms): 823 s on 32 vCPUs (Intel Xeon).", "rev-vdW-DF2 relaxation in VASP, after a rough warm-up in PBEsol (163 atoms): 2,209 s on 16 vCPUs (AMD EPYC).", "rev-vdW-DF2 force constants and dipole derivatives by finite differences in VASP, after a rough warm-up in PBEsol (163 atoms): 19,938 s on 16 vCPUs (AMD EPYC).", "rev-vdW-DF2 forces in two fields along the normal in VASP, after a rough warm-up in PBEsol (163 atoms): 904 s on 16 vCPUs (AMD EPYC).", "PBEsol relaxation in VASP, after a rough warm-up in PBEsol (163 atoms): 736 s on 16 vCPUs (AMD EPYC).", "PBEsol force constants and dipole derivatives by finite differences in VASP, after a rough warm-up in PBEsol (163 atoms): 10,110 s on 16 vCPUs (AMD EPYC).", "PBEsol Born charges by perturbation theory in VASP, after a rough warm-up in PBEsol (163 atoms): 16,443 s on 16 vCPUs (AMD EPYC).", "PBEsol forces in two fields along the normal in VASP, after a rough warm-up in PBEsol (163 atoms): 695 s on 16 vCPUs (AMD EPYC)."]}